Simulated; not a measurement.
{"formula": "Ru2WGa", "space_group": "Fm-3m", "property": "orbital make-up of the electronic states", "method": {"name": "r²SCAN, with Löwdin's projections of the states", "program": "our DFT code", "known_error": "In our tests on 61 crystals, our DFT code and VASP agreed within 0.05 eV on a centre and 1 point on a share nine times in ten, but another choice of orbitals often changes a share by 10 to 60% of itself, and typically moves a centre by 0.1 eV, or by 0.3 for an early metal's d and 0.7 for a metal's p."}, "notes": ["Our DFT code projects the states on free atoms' orbitals, made orthogonal by Löwdin's method, and our own script averages over energy, so counts and shares are approximate.", "A shell's centre is the mean energy of the middle 80% of its filled states, over all its element's atoms, and its marks are the means around their 10% and 90% points. Its count includes its share of the bonds, so a formally empty shell has one too.", "Energies are from the Fermi level, and states are counted down to −12 eV, or −17 for W 5d, Ga 4s and Ga 4p. A shell may have gaps between its marks, so its centre is a mean and needn't be a level. Weight in a distant band can pull a mark far out, and the centre too.", "Densities of states are of both spins, and are converged to about 5%, except beside narrow peaks and in dips. Those at the Fermi level are averaged over about 0.1 eV, so beside a steep edge they take in its tail.", "The rest of the states lies in shells that aren't named, such as most elements' outer s, or in no orbital, as between the atoms. Most metals' empty p shells aren't projected on, so their neighbours' counts and shares take in part of that weight.", "These states are calculated without spin–orbit coupling, which would split W 5d."], "caution": "The crystal's structure or ground state is in some doubt; see the notes after the results.", "values": {"filled_shells": {"Ru 4d": {"electrons_per_atom": 7.4, "centre_eV": -3.7, "lower_mark_eV": -6.0, "upper_mark_eV": -1.7}, "W 5d": {"electrons_per_atom": 4.7, "centre_eV": -4.28, "lower_mark_eV": -6.6, "upper_mark_eV": -1.3}, "Ga 4s": {"electrons_per_atom": 1.1, "centre_eV": -8.5, "lower_mark_eV": -10.0, "upper_mark_eV": -2.9}, "Ga 4p": {"electrons_per_atom": 2.3, "centre_eV": -4.94, "lower_mark_eV": -7.1, "upper_mark_eV": -2.3}}, "states_at_the_fermi_level_per_eV_per_atom": 0.96, "mean_states_per_eV_per_atom_in_ranges_from_the_fermi_level": {"−1.5 to 0 eV": 0.24, "−0.3 to 0 eV": 0.6, "0 to 0.3 eV": 1.14, "0 to 1.5 eV": 1.26}, "shares_at_the_fermi_level_percent": {"Ru 4d": 50, "W 5d": 42, "Ga 4p": 4, "Ga 4s": 1, "the rest": 3}, "states_at_the_fermi_level_per_eV_per_atom_of_its_element": {"Ru 4d": 0.96, "W 5d": 1.61, "Ga 4s": 0.042, "Ga 4p": 0.14}}, "structure": {"cell": {"a": 6.104}, "sites": [["Ru", "8c", 0.25, 0.25, 0.25], ["W", "4a", 0, 0, 0], ["Ga", "4b", 0.5, 0.5, 0.5]], "relaxed_in": "r²SCAN", "starting_structure": "a calculated one from the Alexandria database"}, "ground_state": {"method": "r²SCAN", "program": "our DFT code", "energy_above_hull_meV_per_atom": 83, "magnetic_order": "ferromagnetic", "kind_of_order_is_decided_in_this_method": false}, "notes_on_the_results": {"notes": ["Within 1.5 eV of the Fermi level the density of states, per eV and atom and averaged over about 0.1 eV, is highest (1.72) at +0.45 eV. It stays above half of that from −0.03 to +1.48 eV. Within 1.5 eV of the Fermi level it is lowest (0.097) at −0.90 eV.", "The remaining notes are on the crystal's structure and ground state.", "The magnetic order is undecided, since the lowest states are too close to rank with confidence. DFT often gives a metal weak moments that the real one lacks, so this one's may not be real."]}, "run_times": {"this_property": ["Our DFT code, r²SCAN single point with density of states (4 atoms, 10×10×10 k-mesh, 19×19×19 k-mesh for the density of states, spin-polarised): 36 s on 4 vCPUs (Intel Xeon)."]}}